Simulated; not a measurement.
{"formula": "Sr3Au4Sb2", "space_group": "C2/m", "property": "plasma frequency and Fermi velocity", "method": {"name": "r²SCAN+rVV10", "program": "The DFT code and BoltzTraP2 26.3.1", "known_error": "In our tests on 28 metals, its plasma frequencies missed the measured ones by 13% in the median and were mostly too high, most of all in the magnets Fe and FeSn, at 1.7 and 2.6 times the measured."}, "notes": ["BoltzTraP2 interpolated the bands from 746 irreducible k-points. The sums over the Fermi surface are at 300 K, without spin–orbit coupling. The plasma frequency is Drude's, unscreened. All electrons are taken to have one mean free path λ, which isn't calculated. Correlations that make electrons heavier are left out."], "structure": {"cell": {"a": 11.693, "b": 4.676, "c": 9.249, "beta": 108.3}, "sites": [["Sr", "2a", 0, 0, 0], ["Sr", "4i", 0.337, 0, 0.3307], ["Au", "4i", 0.0552, 0, 0.3901], ["Au", "4i", 0.2776, 0, 0.9434], ["Sb", "4i", 0.3884, 0, 0.7201]], "relaxed_in": "r²SCAN+rVV10", "starting_structure": "a calculated one from the Alexandria database"}, "values": {"plasma_frequency_eV": 3.3, "rms_fermi_velocity_1e5_m_per_s": 6.89, "resistivity_times_mean_free_path_1e-16_ohm_m2": 33.1, "lowest_plasma_frequency_eV": 0.63, "highest_plasma_frequency_eV": 4.26, "resistivity_times_mean_free_path_along_best_axis_1e-16_ohm_m2": 20.9, "resistivity_times_mean_free_path_along_worst_axis_1e-16_ohm_m2": 618}, "ground_state": {"method": "r²SCAN+rVV10", "program": "dft", "energy_above_hull_meV_per_atom": 33, "magnetic_order": "none"}, "notes_on_the_results": {"notes": ["The plasma frequency is 4.26 eV along b, 3.77 at 13° from [10−1] and 0.63 along [101], with a root mean square of 3.30. On their own k-mesh, these sums have 0.23 states per eV and atom at the Fermi level.", "The resistivity times λ is 20.9 × 10⁻¹⁶ Ω m² along b, 24.3 at 13° from [10−1] and 618 along [101], with a harmonic mean of 33.1."]}, "run_times": {"this_property": ["r²SCAN+rVV10 single point with band energies, 5 runs (9 atoms, 200 k-points): from 13 s (bands at 104 k-points) to 30 s (bands at 320 k-points) on 16 vCPUs (AMD EPYC), summing to 1.9 min.", "BoltzTraP2, band interpolation and Boltzmann transport, 3 runs (9 atoms, 3 bands): from 2 s (104 irreducible k-points) to 6 s (746 irreducible k-points) on 4 vCPUs (AMD EPYC), summing to 10 s.", "Together these used 32 vCPU-minutes."]}}